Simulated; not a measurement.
{"step": "Ni(CH3C(O)CHC(CH2)O)* → Ni* + CH3C(O)CHC(CH2)O*", "face": "Ni₂Al₃(10-11)", "about": "Part of a network of reactions for the thermal atomic layer deposition of Ni2Al3 on itself. The slab was cut from the crystal at rev-vdW-DF2's lattice (a = 4.023, c = 4.895 Å), and is 8.5 Å thick, with its lowest 56% of atoms held and Al outermost. In rev-vdW-DF2 it had the lowest surface energy of 27 endings of 9 low-index faces that aren't polar, each in its smallest cell, at chemical potentials midway between those of the film's equilibria with its two neighbouring solids. In rev-vdW-DF2's tests of this slab with Cl, CO and an adatom, a finer k-mesh than the energies' moved an energy of adsorption by up to 0.01 eV (0.9%), a wider cell (where the site was the same) by 0.01 eV (0.9%), and more held layers by 0.04 eV (2.9%), where the percentages are of those energies' mean size.", "method": "Plane-wave PAW DFT in our DFT code. rev-vdW-DF2 made the structures and vibrations, from starts that learned potentials proposed, and r²SCAN+rVV10, optB88-vdW and RPBE are single points on those structures. optB88-vdW is close kin to rev-vdW-DF2, so their agreement shows little, and RPBE has no dispersion, so it binds large fragments too weakly. A star marks what is adsorbed. Each fragment is alone in its cell on a clean face, where a film that grows is crowded and rough. Energies are electronic, with no zero-point energy unless they say so. The slab is Al60Ni30, with its lowest 50 atoms held, in a cell of 1.21 nm² by 25 Å, with a dipole correction. Its k-mesh is 2×2 shifted for structures and 3×3 for energies, which are extrapolated from a Gaussian smearing of 0.2 eV. Each energy had a search for lower electronic states. rev-vdW-DF2's also tested for a magnet, and the other methods have spin only where it found one. Wavenumbers are with the slab held still, so by the reduced mass the stretch of a bond to one of its atoms is too low, by up to about half where that atom is much the lighter. Reactants and products are each at their lowest found, and apart, from runs that aren't among those timed here. Atoms count as bonded within 1.22 times the sum of their covalent radii plus 0.1 Å, and hollows of different stacking aren't told apart.", "search": "The learned potential PET-MAD began 32 scans, and refined the lowest, which it also tried at 24 other places. Another learned potential climbed from 32 copies of the lowest tops. DFT tried 3 of the lowest paths, and a lower one may exist. Moves between sites and conformers are taken to be faster than the step. One calculator jumped between all these structures, which is the likely cause of any warning on its trajectory's energy.", "known_errors": ["Against 15 barriers of small molecules on Ru, Rh, Ir and NiAl, derived from measurements (three are those of functionals that match molecular beams, one of them RPBE), the mean absolute error was 0.41 eV (46% of the mean size) in rev-vdW-DF2, 0.50 (55%) in r²SCAN+rVV10, 0.35 (39%) in optB88-vdW and 0.16 (18%) in RPBE. On average rev-vdW-DF2 put the 7 from the gas 0.56 eV (77%) too low, the 5 splittings on the surface 0.29 eV (31%) too low and the 3 recombinations 0.28 eV (22%) too high. In rev-vdW-DF2, 29 differences between them of over 0.2 eV (0.87 on average) were 58% off, and 86% had the right sign. So rev-vdW-DF2 missed our pass mark (0.2 eV and 25%, with differences under 50% off and 85% right in sign). RPBE met it. Trends between faces are barely tested. No measured case had a halogen, a precursor or a large ligand, or was on Mo or a silicide.", "In all 26 whole reactions that were checked against tabulated enthalpies (of metal halides, carbonyls and RuO₄), all four methods put the way from the gaseous precursor to the film too far uphill, by a mean 1.6 to 1.9 eV a molecule (47% to 57% of the mean size). Their spread doesn't show this error, and how it's shared among the steps is unknown.", "A random 162 steps were searched again on PET-MAD alone, about three times as hard and from another seed. In rev-vdW-DF2 its top was over 0.1 eV lower (about 14% of a typical barrier) in 24, and that much higher in 11. Only 10 of the lower ones were converged saddles that lead to the products, and those were at most 0.5 eV lower.", "As a test of the program alone, VASP made r²SCAN+rVV10 single points on the same structures for 1099 steps of smaller fragments without spin. Its barriers differed from our DFT code's by a mean 0.004 eV (0.6% of their mean size), and by at most 0.03."], "outcome": "The top is a saddle that was converged on DFT's forces, with a negative curvature along its mode. DFT relaxations from its two sides gave the structures before and after it. Those could stop at 0.05 eV/Å, so either may be a shelf and no true minimum. The saddle's mode hardly changes the reacting Ni–O distance, so it's mainly another motion, such as a turn, a slide or an approach to the slab.", "top_above_the_reactants_eV": {"rev-vdW-DF2": 0.86, "r²SCAN+rVV10": 1.02, "optB88-vdW": 0.85, "RPBE": 0.57, "range": "0.45 eV, 55% of their mean size (0.17 eV without RPBE)"}, "reaction_energy_eV": {"rev-vdW-DF2": -0.7, "r²SCAN+rVV10": -0.59, "optB88-vdW": -0.72, "RPBE": -0.67, "range": "0.13 eV, 19% of their mean size (0.13 eV without RPBE)", "signs": "agree"}, "rates": {"about": "By transition-state theory, at kT/h over the highest in free energy of the top and the two sides, with no tunnelling, diffusion or count of equivalent paths. Where two fragments meet, a constant is per site, and is to be multiplied by both coverages. The adsorbate's atoms vibrate harmonically on a rigid slab, with imaginary modes and those under 50 cm⁻¹ raised to that, which understates the entropy of what is loosely bound.", "°C": [200, 300, 400], "forward": {"rev-vdW-DF2_zero_point_change_to_the_top_eV": -0.02, "rev-vdW-DF2_prefactor_over_the_top_at_300_°C_per_s": "8.7e+13", "log10_rate_constant_per_s": {"rev-vdW-DF2": [4.9, 6.5, 7.7], "r²SCAN+rVV10": [3.2, 5.1, 6.5], "optB88-vdW": [5.0, 6.6, 7.8], "RPBE": [8.0, 9.1, 9.9], "range": [4.8, 4.0, 3.4], "range_without_RPBE": [1.8, 1.5, 1.3]}}, "backward": {"rev-vdW-DF2_zero_point_change_to_the_top_eV": -0.03, "rev-vdW-DF2_prefactor_over_the_top_at_300_°C_per_s": "1.4e+14", "log10_rate_constant_per_s": {"rev-vdW-DF2": [-2.3, 0.6, 2.7], "r²SCAN+rVV10": [-2.9, 0.2, 2.3], "optB88-vdW": [-2.5, 0.5, 2.6], "RPBE": [1.1, 3.4, 5.1], "range": [4.0, 3.2, 2.8], "range_without_RPBE": [0.6, 0.4, 0.4]}}}, "in_rev-vdW-DF2": {"apart": {"Ni(CH3C(O)CHC(CH2)O)*": "Ni to 4 Al; C to 1 Al (×3); O to 2 Al", "Ni*": "Ni to 4 Al", "CH3C(O)CHC(CH2)O*": "C to 1 Al (×3); O to 2 Al (×2)"}, "along_the_path": {"before": {"eV_against_the_top_on_the_structures_mesh": -0.27, "parting_Ni1–O6_Å": 2.05, "bonded": "Ni to 4 Al; C to 1 Al (×2); O to 1 Al (×2)"}, "top": {"eV_against_the_top_on_the_structures_mesh": 0.0, "parting_Ni1–O6_Å": 2.12, "bonded": "Ni to 4 Al; C to 1 Al; O to 1 Al (×2)"}, "after": {"eV_against_the_top_on_the_structures_mesh": -0.79, "parting_Ni1–O6_Å": 2.77, "bonded": "Ni to 4 Al; C to 1 Al; O to 1 Al (×2)"}}, "at_the_top": {"bonds_to_the_slab_Å": {"Ni1–Al(s)": [2.29, 2.38, 2.39, 2.44], "C2–Al(s)": [2.21], "O6–Al(s)": [1.87], "O14–Al(s)": [1.92]}, "own_bonds_Å": {"C2–C5": 1.44, "Ni1–O6": 2.12, "C5–O6": 1.33, "C5–C7": 1.43, "C7–C9": 1.41, "C9–C10": 1.5, "C9–O14": 1.32}, "bader_charge_e": -3.33, "bader_charges_e": {"Ni1": -1.47, "C2": -0.47, "C5": 0.62, "O6": -1.33, "C7": -0.08, "C9": 0.65, "C10": 0.01, "O14": -1.39}, "work_function_eV": {"clean": 3.87, "with_it": 3.5}, "largest_move_of_a_slab_atom_Å": 0.46, "wavenumbers_cm-1": "134i 67 98 116 126 141 151 166 181 205 224 278 317 361 428 472 500 606 651 695 770 878 908 934 993 996 1022 1151 1246 1285 1337 1344 1402 1409 1429 1470 2906 2961 2962 3041 3056 3082", "structure_Å": "Ni1 0.00 0.00 1.39; C2 0.71 3.99 2.36; H3 1.05 4.86 2.92; H4 -0.33 3.71 2.58; C5 1.60 2.85 2.38; O6 1.16 1.71 1.86; C7 2.94 2.87 2.86; H8 3.22 3.71 3.51; C9 3.94 1.89 2.68; C10 5.17 1.88 3.53; H11 5.20 2.70 4.25; H12 6.07 1.91 2.89; H13 5.21 0.92 4.08; O14 3.88 0.99 1.72; Al(s) -1.68 1.00 0.01; Al(s) 1.68 -1.00 -0.06; Al(s) 0.99 1.65 -0.01; Al(s) -0.98 -1.60 0.08; Al(s) 0.40 4.61 0.26; Al(s) 4.31 -0.17 0.25"}}, "run_times": ["a search for a fragment's poses with the learned potential PET-MAD (104 atoms): 1,229 s on 16 vCPUs (Intel Xeon).", "a search for a step's saddles with the learned potential PET-MAD (104 atoms): 2,950 s on 16 vCPUs (Intel Xeon).", "rev-vdW-DF2 search for a saddle and its ends in our DFT code, with the learned potential PET-MAD choosing the steps, 2 runs (104 atoms): 706 to 1,284 s each on 16 vCPUs (Intel Xeon).", "rev-vdW-DF2 relaxation of a slab in our DFT code (90 atoms): 31 s on 16 vCPUs (AMD EPYC).", "rev-vdW-DF2 single point on a slab in our DFT code, with a search for lower electronic states, 3 runs (90 to 104 atoms): 43 to 650 s each on 16 vCPUs (Intel Xeon).", "r²SCAN+rVV10 single point on a slab in our DFT code, with a search for lower electronic states, 2 runs (90 to 104 atoms): 135 to 142 s each on 16 vCPUs (AMD EPYC).", "optB88-vdW single point on a slab in our DFT code, with a search for lower electronic states, 2 runs (90 to 104 atoms): 32 to 141 s each on 16 vCPUs (AMD EPYC, Intel Xeon).", "RPBE single point on a slab in our DFT code, with a search for lower electronic states, 2 runs (90 to 104 atoms): 39 to 42 s each on 16 vCPUs (AMD EPYC, Intel Xeon).", "searches for saddles and their ends with a learned potential, and not DFT (104 atoms): 26 s on one shared H100.", "rev-vdW-DF2 force constants of an adsorbate by finite differences in our DFT code, 3 runs (104 atoms): 871 to 1,498 s each on 16 vCPUs (Intel Xeon)."]}